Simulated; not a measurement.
{"formula": "SrY5Ag6", "space_group": "Cmmm", "property": "relaxed structure and formation energy", "method": {"name": "r²SCAN", "program": "dft", "known_error": "On alloys and other crystals with few anions or none in our tests, it missed measured formation enthalpies by 0.05 eV per atom and volumes by 1.5% on average. Its competing phases and elements may have used any of our builds. Put on one zero, their energies agreed within 0.13 meV per atom in nine of ten, but about one magnetic run in fifty ended in another state."}, "notes": ["A learned potential took the relaxation's first steps, and DFT finished it. No distortion of lower symmetry was looked for, except any that an order of spins or orbitals brings, so the crystal may be unstable against one.", "The hull is built from a list of measured and predicted phases of these elements, in the same method. Most of those were relaxed by a learned potential and then loosely by DFT, which in a few left the potential's cell as it was.", "In our tests the cohesive energies of 22 transition metals missed by 0.4 eV per atom on average, and a compound carries its elements' errors in proportion.", "The states at the Fermi level are averaged over about 0.1 eV.", "A label such as Y1 counts that element's sites, in the structure's order.", "The formation energy is relative to fcc Sr (ferromagnetic in r²SCAN, unlike the real metal; the moments lower that metal by about 8 meV per Sr atom), hcp Y (ferromagnetic in r²SCAN, unlike the real metal; the moments lower that metal by about 40 meV per Y atom) and fcc Ag.", "Our list of phases has no other structure of this formula, so none was compared."], "values": {"formation_energy_eV_per_atom": -0.289, "energy_above_hull_meV_per_atom": 29, "cohesive_energy_eV_per_atom": 3.59, "band_gap_eV": 0.0, "states_at_fermi_level_per_eV_per_atom": 0.61, "unenhanced_sommerfeld_coefficient_mJ_per_K2_per_mol_of_atoms": 1.44, "density_g_per_cm3": 6.64, "volume_Å3_per_atom": 24.57, "magnetic_order": "none", "dimensions_of_bonding": 3, "is_polar": false, "nearest_neighbours_Å": {"Y–Ag": 3.07, "Sr–Ag": 3.26}, "neighbours": {"Sr": "8 Ag (4 at 3.26 and 4 at 3.30 Å) and 6 Y (4 at 3.67 and 2 at 3.68 Å)", "Y1": "8 Ag (4 at 3.09 and 4 at 3.23 Å), 4 Y at 3.64 Å and 2 Sr at 3.68 Å", "Y2": "8 Ag (2 at 3.11, 4 at 3.21 and 2 at 3.28 Å), 4 Y (2 at 3.63 and 2 at 3.68 Å) and 2 Sr at 3.67 Å", "Y3": "8 Ag (4 at 3.07 and 4 at 3.13 Å) and 6 Y (2 at 3.64, 2 at 3.68 and 2 at 3.69 Å)", "Ag1": "6 Y (2 at 3.07, 2 at 3.09 and 2 at 3.28 Å), 2 Sr at 3.26 Å and 5 Ag (1 at 3.39 and 4 at 3.73 Å)", "Ag2": "7 Y at 3.07 to 3.23 Å, 1 Sr at 3.30 Å and 6 Ag at 3.51 to 3.81 Å"}, "lowest_mixture_of_other_formulas": [{"formula": "YAg", "space_group": "Pm-3m", "share_of_atoms": 0.833, "formation_energy_eV_per_atom": -0.323, "structure_is_from": "the Materials Project"}, {"formula": "SrAg", "space_group": "Pnma", "share_of_atoms": 0.167, "formation_energy_eV_per_atom": -0.289, "structure_is_from": "the Materials Project"}], "energy_above_that_mixture_meV_per_atom": 29}, "structure": {"cell": {"a": 5.162, "b": 15.535, "c": 7.353}, "sites": [["Sr", "2a", 0, 0, 0], ["Y", "2d", 0, 0, 0.5], ["Y", "4i", 0, 0.3321, 0], ["Y", "4j", 0, 0.3348, 0.5], ["Ag", "4l", 0, 0.5, 0.2697], ["Ag", "8n", 0, 0.1737, 0.259]], "relaxed_in": "r²SCAN", "before_relaxation": {"source": "a guess, made by putting other elements into a known structure and scaling its cell", "space_group": "Cmmm", "cell": {"a": 5.212, "b": 15.694, "c": 7.357}, "sites": [["Sr", "2a", 0, 0, 0], ["Y", "2d", 0, 0, 0.5], ["Y", "4i", 0, 0.334, 0], ["Y", "4j", 0, 0.3341, 0.5], ["Ag", "4l", 0, 0.5, 0.2579], ["Ag", "8n", 0, 0.1699, 0.2531]]}}, "notes_on_the_results": {"notes": ["No lower state came from starting with parallel or opposed spins."]}, "run_times": {"relaxation_and_ground_state": ["The learned potential PET-MAD, first guess at the structure, which DFT may not use (12 atoms): 18 s on 4 vCPUs (AMD EPYC).", "r²SCAN single point, 2 runs (12 atoms): 15 s (144 k-points, light settings) and 23 s (36 k-points, spin-polarised) on 4 vCPUs (AMD EPYC).", "r²SCAN single point, 9 runs (12 atoms): from 7 s to 17 s (both of those: 144 k-points, spin-polarised, light settings) on 16 vCPUs, summing to 1.8 min.", "r²SCAN relaxation, 2 runs (12 atoms, 4 steps): 13 s (144 k-points) and 16 s (320 k-points) on 16 vCPUs (AMD EPYC).", "r²SCAN single point with band energies (12 atoms, 144 k-points, bands at 134 k-points): 21 s on 16 vCPUs (AMD EPYC).", "Together these used 46 vCPU-minutes."]}}